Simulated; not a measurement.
{"formula": "SrCa2HgF8", "space_group": "Pmmm", "property": "Bader charges", "method": {"name": "r²SCAN, with Bader's analysis of the density", "program": "our DFT code", "known_error": "In our tests on over 100 crystals, our DFT code's and VASP's mean charges of an element differed by 0.01 e in the median, and by about 0.3 e at most, in perchlorates, where our DFT code's match a calculation with all the electrons."}, "notes": ["Sites are numbered by element in the order of the structure's list, and are given only where an element's atoms differ by 0.05 e or more.", "A Bader charge is not an oxidation state: in a salt it's usually smaller, and in an alloy it also counts how the atoms share the space.", "Our own script averages the atoms' charges, and gives any maximum of the density on a bond between two like atoms of a non-metal or metalloid to those atoms.", "The values leave out spin–orbit coupling.", "The remaining notes are on the crystal's structure and ground state.", "The gap of a halide in r²SCAN is typically 25 to 35% too narrow, by our tests.", "With spin–orbit coupling a gap in r²SCAN is usually too narrow, so it needn't be nearer the real one than the gap without."], "structure": {"cell": {"a": 3.93, "b": 5.586, "c": 7.826}, "sites": [["Sr", "1a", 0, 0, 0], ["Ca", "2t", 0.5, 0.5, 0.2541], ["Hg", "1c", 0, 0, 0.5], ["F", "2o", 0.5, 0.2642, 0], ["F", "2p", 0.5, 0.2547, 0.5], ["F", "4u", 0, 0.2601, 0.256]], "relaxed_in": "r²SCAN", "starting_structure": "a calculated one from the Alexandria database"}, "values": {"mean_charges_e": {"Sr": 1.71, "Ca": 1.7, "Hg": 1.36, "F": -0.81}, "charges_of_unlike_sites_e": {"F1": -0.85, "F2": -0.77, "F3": -0.81}, "mean_basin_volumes_Å3": {"Sr": 15.8, "Ca": 11.6, "Hg": 17.4, "F": 14.4}}, "ground_state": {"method": "r²SCAN", "program": "our DFT code", "energy_above_hull_meV_per_atom": 10, "magnetic_order": "none"}, "run_times": {"this_property": ["Our DFT code, r²SCAN single point with Bader charges (12 atoms, 210 k-points): 19 s on 4 vCPUs (Intel Xeon)."]}}